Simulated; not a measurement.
{"formula": "SrSn2Se4", "space_group": "Fdd2", "property": "relaxed structure and ground state", "method": {"name": "r²SCAN+D4", "program": "dft", "in_general": "The crystal is relaxed with density functional theory in a plane-wave PAW code, using r²SCAN+D4, with spin. That is r²SCAN, a meta-GGA functional, with the D4 correction for dispersion forces. DFT starts from a learned potential's guess (PET-MAD or PET-OMat) where that lies near the starting structure, and from the starting structure too where the guess goes far. A few collinear magnetic orders are tried wherever a moment survives, and the relaxation keeps the starting symmetry unless such an order lowers it. All this is at 0 K, for perfectly ordered crystals, without zero-point energy, spin–orbit coupling or a Hubbard U. D4 adds an attraction between pairs of atoms, whose strength goes by their elements, their numbers of neighbours and their estimated charges, and a term for triples. For many elements the pairs' strength can change abruptly with the number of neighbours, which put steps of up to 40 meV per atom in the energies of their measured crystals as we scaled the cells. Such steps turned up with Be, Na, Mg, K, Ca, Cr, Mn, Fe, Co, Ni, Rb, Sr, Tc, Ru, Pd, In, Sn, Cs, Ba, Eu, Re, Os, Tl and Pb, though seldom with some of them. Smaller ones, of up to about 7 meV per atom, also turned up with some of the other elements, most often Mo and W."}, "notes": ["The dispersion term of r²SCAN+D4 can change abruptly with an atom's number of neighbours. As we scaled measured crystals' cells, this put steps of up to 14 meV per atom in the energies of some with Sr, and of up to 7 meV per atom in the energies of some with Sn. We didn't check this crystal or its elements' references for such a step. One could make its cell and energy wrong."], "structure": {"cell": {"a": 21.213, "b": 21.12, "c": 15.268}, "sites": [["Sr", "8a", 0, 0, 0], ["Sr", "8a", 0, 0, 0.4717], ["Sr", "16b", 0.0026, 0.2469, 0.9911], ["Sn", "16b", 0.0562, 0.1258, 0.1909], ["Sn", "16b", 0.0803, 0.3764, 0.2757], ["Sn", "16b", 0.1064, 0.3741, 0.7791], ["Sn", "16b", 0.1144, 0.125, 0.7539], ["Se", "16b", 0.0381, 0.3744, 0.5903], ["Se", "16b", 0.0296, 0.1224, 0.8719], ["Se", "16b", 0.0154, 0.1273, 0.3468], ["Se", "16b", 0.0278, 0.3777, 0.0733], ["Se", "16b", 0.1099, 0.2221, 0.6544], ["Se", "16b", 0.1112, 0.0293, 0.6524], ["Se", "16b", 0.1198, 0.221, 0.1401], ["Se", "16b", 0.1198, 0.0301, 0.141]], "relaxed_in": "r²SCAN+D4", "starting_structure": "a measured one from the Crystallography Open Database", "before_relaxation": {"space_group": "Fdd2", "cell": {"a": 21.892, "b": 21.893, "c": 13.547}, "sites": [["Sr", "8a", 0, 0, 0], ["Sr", "8a", 0, 0, 0.4948], ["Sr", "16b", 0.0018, 0.2473, 0.9958], ["Sn", "16b", 0.0683, 0.1254, 0.2067], ["Sn", "16b", 0.0741, 0.3748, 0.2785], ["Sn", "16b", 0.1127, 0.3761, 0.7489], ["Sn", "16b", 0.114, 0.1246, 0.7488], ["Se", "16b", 0.0317, 0.3755, 0.6107], ["Se", "16b", 0.0337, 0.1231, 0.8794], ["Se", "16b", 0.0359, 0.127, 0.3844], ["Se", "16b", 0.0369, 0.3743, 0.0979], ["Se", "16b", 0.1205, 0.2153, 0.6332], ["Se", "16b", 0.121, 0.0355, 0.6299], ["Se", "16b", 0.1222, 0.2156, 0.1301], ["Se", "16b", 0.1227, 0.034, 0.1329]]}}, "values": {"volume_Å3_per_atom": 30.54, "density_g_per_cm3": 4.98, "formation_energy_eV_per_atom": -0.962, "band_gap_eV": 1.55, "least_direct_gap_eV": 1.58, "magnetic_order": "none"}, "measured": ["The calculation began from the structure of COD 4000406 (Assoud et al., Chemistry of Materials, 2004, doi:10.1021/cm0499242)."], "notes_on_the_results": {"notes": ["Relaxed SrSn₂Se₄: space group Fdd2, 56 atoms in the primitive cell, 30.54 Å³ per atom, 4.98 g/cm³", "Neighbours: Sr1 and Sr3 have 8 Se at 3.08 to 3.51 Å [SrSe₈ triangular dodecahedron]. Sr2 has 8 Se at 3.07 to 3.68 Å. Sn1 and Sn4 have 4 Se at 2.52 to 2.55 Å [SnSe₄ tetrahedron, angles 104 to 118°]. Sn2 has 4 Se (3 at 2.76 to 2.89 and 1 at 3.28 Å) [SnSe₄, with angles of 89, 102, 134 and 135°; 2 more Se at 3.79 Å]. Sn3 has 4 Se at 2.78 to 3.23 Å [SnSe₄, with angles of 85 to 135°; 2 more Se at 3.70 to 3.73 Å]. Se1 and Se4 have 2 Sn (1 at 2.52 and 1 at 3.23 to 3.28 Å) and 2 Sr at 3.07 to 3.10 Å. Se2 and Se3 have 2 Sn at 2.53 to 2.78 Å (88 to 103° apart) and 2 Sr at 3.25 to 3.47 Å. Se5, Se7 and Se8 have 2 Sn (1 at 2.54 to 2.55 and 1 at 2.86 to 2.91 Å) (79 to 80° apart) and 2 Sr at 3.20 to 3.51 Å. Se6 has 2 Sn at 2.55 and 2.83 Å (81° apart) and 2 Sr at 3.26 and 3.68 Å. The shortest Sn–Sn distance is 3.49 Å and Sr–Sn 3.91 Å.", "DFT ends in this structure both from the starting structure and from a learned potential's guess.", "Formation energy: −0.962 eV per atom, from fcc Sr (space group Fm-3m, ferromagnetic in r²SCAN+D4, unlike the real metal; the moments lower it by about 8 meV per atom), grey Sn (space group Fd-3m) and trigonal Se (space group P3_121).", "Magnetism: no moments survive from a start with parallel spins.", "Band gap (r²SCAN+D4): 1.55 eV, indirect, from a point near k = (0.33, 0, 0.3) to a point near k = (0, 0, 0.37). At their nearest, the two edges' k-points lie 0.10 Å⁻¹ apart. The least direct gap is 1.58 eV, at a point near k = (0.17, 0, 0.38). Here k is in the reciprocal axes of the conventional cell."]}, "run_times": {"this_calculation": ["The learned potential PET-MAD, first guess at the structure, which DFT may not use (56 atoms): 29 s on 4 vCPUs (AMD EPYC).", "r²SCAN+D4 single point, 3 runs (56 atoms): from 48 s (2×2×2 k-mesh, spin-polarised) to 2.1 min (3×3×3 k-mesh) on 16 vCPUs, summing to 4.8 min.", "r²SCAN+D4 relaxation, 3 runs (56 atoms, 2×2×2 k-mesh): from 65 s (9 steps) to 4.2 min (11 steps) on 16 vCPUs, summing to 6.8 min.", "r²SCAN+D4 single point with band energies, 4 runs (56 atoms, 2×2×2 k-mesh): from 68 s (bands at 15 k-points) to 3.9 min (bands at 41 k-points) on 16 vCPUs, summing to 8.9 min.", "Together these used 5.5 vCPU-hours."]}}